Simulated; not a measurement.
{"formula": "MgHf3Fe8", "space_group": "R3m", "property": "orbital make-up of the electronic states", "method": {"name": "r²SCAN, with Löwdin's projections of the states", "program": "our DFT code", "known_error": "In our tests on 61 crystals, our DFT code and VASP agreed within 0.05 eV on a centre and 1 point on a share nine times in ten, but another choice of orbitals often changes a share by 10 to 60% of itself, and typically moves a centre by 0.1 eV, or by 0.3 for an early metal's d and 0.7 for a metal's p."}, "notes": ["Our DFT code projects the states on free atoms' orbitals, made orthogonal by Löwdin's method, and our own script averages over energy, so counts and shares are approximate.", "A shell's centre is the mean energy of the middle 80% of its filled states, over all its element's atoms, and its marks are the means around their 10% and 90% points. Its count includes its share of the bonds, so a formally empty shell has one too.", "Energies are from the Fermi level, and states are counted down to −12 eV, or −17 for Hf 5d. A shell may have gaps between its marks, so its centre is a mean and needn't be a level. Weight in a distant band can pull a mark far out, and the centre too.", "Densities of states are of both spins, and are converged to about 5%, except beside narrow peaks and in dips. Those at the Fermi level are averaged over about 0.1 eV, so beside a steep edge they take in its tail.", "The rest of the states lies in shells that aren't named, such as most elements' outer s, or in no orbital, as between the atoms. Most metals' empty p shells aren't projected on, so their neighbours' counts and shares take in part of that weight.", "These states are calculated without spin–orbit coupling, which would split Hf 5d.", "The remaining notes are on the crystal's structure and ground state.", "r²SCAN puts the magnetic metals Cr, Fe and Co too low in energy beside many of their compounds, so one that has been made can seem unstable, most of all where that element is among its competing phases.", "r²SCAN can give a metal moments that are too large, or that the real one lacks, and can choose the wrong order."], "values": {"filled_shells": {"Hf 5d": {"electrons_per_atom": 3.3, "centre_eV": -2.26, "lower_mark_eV": -4.4, "upper_mark_eV": -0.6}, "Fe 3d": {"electrons_per_atom": 6.8, "centre_eV": -2.28, "lower_mark_eV": -4.0, "upper_mark_eV": -0.7}}, "states_at_the_fermi_level_per_eV_per_atom": 0.6, "mean_states_per_eV_per_atom_in_ranges_from_the_fermi_level": {"−1.5 to 0 eV": 1.32, "−0.3 to 0 eV": 0.75, "0 to 0.3 eV": 0.45, "0 to 1.5 eV": 0.7}, "shares_at_the_fermi_level_percent": {"Fe 3d": 58, "Hf 5d": 20, "the rest": 21}, "states_at_the_fermi_level_per_eV_per_atom_of_its_element": {"Hf 5d": 0.49, "Fe 3d": 0.52}}, "structure": {"cell": {"a": 4.947, "c": 24.242}, "sites": [["Mg", "3a", 0, 0, 0], ["Hf", "3a", 0, 0, 0.1234], ["Hf", "3a", 0, 0, 0.5008], ["Hf", "3a", 0, 0, 0.6273], ["Fe", "3a", 0, 0, 0.3134], ["Fe", "3a", 0, 0, 0.8135], ["Fe", "9b", 0.1658, 0.8342, 0.3969], ["Fe", "9b", 0.167, 0.833, 0.8964]], "relaxed_in": "r²SCAN", "starting_structure": "a calculated one from the Alexandria database"}, "ground_state": {"method": "r²SCAN", "program": "our DFT code", "energy_above_hull_meV_per_atom": 43, "magnetic_order": "ferrimagnetic"}, "notes_on_the_results": {"notes": ["Within 1.5 eV of the Fermi level the density of states, per eV and atom and averaged over about 0.1 eV, is highest (1.95) at −1.10 eV. Within 1.5 eV of the Fermi level it is lowest (0.41) at +0.70 eV."]}, "run_times": {"this_property": ["Our DFT code, r²SCAN single point with density of states (12 atoms, 9×9×9 k-mesh, 16×16×16 k-mesh for the density of states, spin-polarised): 4.0 min on 16 vCPUs (AMD EPYC)."]}}